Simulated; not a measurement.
{"film": "amorphous In–Zn oxide (In:Zn = 1:1)", "defect": "an oxygen vacancy", "method": "Plane-wave PAW DFT in VASP 6.6.1, with the potentials In_d, Ga_d_GW, Zn, O and H, at 450 eV, in a periodic amorphous cell of about 72 metal atoms, made self-consistent at the one k-point (¼, ¼, ¼). Each run begins with a rough one in PBEsol, which in a charged cell gives a BRMIX warning, as it starts from neutral atoms. Every run is a single point at a structure that r²SCAN relaxed in our DFT code, in a cell that a learned potential had quenched. A defect's structure is a minimum from a search about one site. It needn't be the lowest there, nor its charge the stable one. The cell has one defect for about 100 O, and a uniform background cancels any charge. Its O are matched to the perfect film's by the least movement, which also names any vacant site, and a distance from the defect is from the nearest of that site and its H. r²SCAN and LAK are meta-GGAs, and HSE06 is a screened hybrid. A quadrupole coupling, as NMR sees it, is C_Q = eQV_zz/h, where V_zz is the largest principal value in size of the electric field gradient at the nucleus, with the atoms at rest and no spin. η is that tensor's asymmetry, from 0 to 1, and near 1 the sign of C_Q means little. Q is 2.85783 for ²H, −25.58 for ¹⁷O, 772 for ¹¹⁵In, 107 for ⁷¹Ga and 122 for ⁶⁷Zn, in mb (Pyykkö, Mol. Phys. 116, 1328, 2018), the last good to 8%. The cores are frozen, so their polarisation is left out. The atoms described are any H, any hydroxyl's O, the nearest metal to any H on metal and, where electrons are trapped, the nearby metal or pair of metals whose spheres gain most s electrons in r²SCAN. Beside an H, those must also match the metals that hold the electrons in our DFT code. If that leaves no O or no metal, the most changed one is added, which is that within 4 Å whose 1s level the defect moves most, up or down. In, Ga and Zn count as bonded to O within 2.65, 2.35 and 2.5 Å, and to H within 2.45, 2.2 and 2.25, and H to O within 1.3.", "film's_making": "The film is modelled by 7 cubic, periodic and stoichiometric cells of 162 atoms, with no surface and no hydrogen of their own. A learned potential cooled each from a melt, at 10 K/ps from 1,900 to 700 K, at no pressure. 5 more of this film's cells were dropped for beginning to crystallise. r²SCAN relaxed the cells to zero pressure, though a cube keeps a shear stress of about 1 GPa, and aged them: it put a vacancy (neutral, and +2) or a proton at each O, or a hydride beside each metal atom, relaxed, undid that and relaxed again, and kept any form that was over 0.04 eV lower with no O–O or metal–metal bond. A wider search can still find lower ones. A sputtered or ALD film isn't made so, and its structure may differ.", "known_errors": "Against PySCF's r²SCAN with all electrons in 11 small molecules, the gradients at In, Ga and Zn were on average 10 to 12% too small with the usual potentials, and 2 to 4% with semicore ones, which free the next s and p shells. With either they were about 4% too small at O, and 3% too large at H. In four cells of amorphous InGaZnO₄, semicore potentials raised In's by 10%, Ga's by 9% and Zn's by 4%. No value here is corrected for that. In five defects' cells with the usual potentials, a cutoff of 600 eV or four k-points moved an element's in r²SCAN by under 1% on average. No larger cell was tried, and no second code has repeated a film.", "lab_check": "Against seven measured couplings of Zn, Ga and O in crystalline oxides and hydroxides, r²SCAN's median miss was 20%, which misses our bar of 15%, LAK's 20% and HSE06's 18%. r²SCAN's were 20 to 26% too small at three Ga, 43% at the one Zn, and up to 17% too large at three O. With semicore potentials, which we tried afterwards, its median miss was 18%. We found none at In or H, or in a film.", "series": "Quadrupole couplings: oxygen vacancies in amorphous In–Zn oxide (In:Zn = 1:1)", "cell": {"name": "cell 4, site 161", "atoms_with_no_defect": "In36 Zn36 O90", "side_Å": 12.76, "film's_density_g/cm³": 6.32}, "charge": "+2", "metals_about_the_vacant_site_in_the_perfect_film": "In3Zn", "atoms_within_4_Å_of_the_defect_or_described_below,_by_their_numbers_in_this_cell,_xyz_in_Å": "the vacant site: 0.00 0.00 0.00; O 72: -1.34 1.03 -1.22; O 122: 0.78 1.41 1.34; In 10: -1.21 1.57 0.78; Zn 64: -1.40 -0.70 -1.93; In 26: 2.08 -0.02 -1.50; In 3: 1.63 -0.32 2.00; O 147: 0.49 -0.92 -2.56; O 115: -1.72 0.21 2.29; O 88: 2.87 -0.25 0.33; O 146: 1.03 -2.29 2.11; O 80: 1.82 2.16 -1.67; O 102: -0.31 3.46 -0.21; In 30: -0.30 2.73 -2.18; In 31: 1.74 3.04 0.43; O 158: -2.46 -2.25 -1.76; O 99: -0.41 -3.71 -0.75; In 14: -0.33 -3.63 1.22; O 119: 2.57 -2.65 -1.28", "about_this_form": ["A wider search in r²SCAN has since found a lower form at this site and charge.", "The film doesn't go back once this defect is undone, so its changes include a lasting rearrangement."], "nuclei": [{"nucleus": "¹⁷O of atom 99", "is": "the most changed O within 4 Å", "neighbours_(and_how_many_O_each_metal_has)": "In at 1.97 Å (5 O), In at 2.08 Å (6 O), In at 2.12 Å (6 O)", "from_the_defect_Å": 3.8, "in_the_perfect_film": "In at 2.01 Å (5 O), In at 2.12 Å (5 O), In at 2.12 Å (6 O)", "moved_from_there_Å": 0.51, "in_the_perfect_film_in_r²SCAN": {"C_Q_MHz": 4.69, "η": 0.38}, "C_Q_MHz": {"r²SCAN": 6.47, "LAK": 6.02, "HSE06": 6.73}, "η": {"r²SCAN": 0.42, "LAK": 0.41, "HSE06": 0.43}}, {"nucleus": "¹¹⁵In of atom 31", "is": "the most changed metal within 4 Å", "neighbours": "O at 2.10, 2.18, 2.18, 2.19, 2.27 and 2.42 Å; nearest metal In at 3.23 Å", "from_the_defect_Å": 3.53, "in_the_perfect_film": "O at 2.11, 2.16, 2.19, 2.20 and 2.24 Å; nearest metal In at 3.16 Å", "moved_from_there_Å": 0.32, "in_the_perfect_film_in_r²SCAN": {"C_Q_MHz": 178, "η": 0.51}, "C_Q_MHz": {"r²SCAN": 218, "LAK": 217, "HSE06": 230}, "η": {"r²SCAN": 0.26, "LAK": 0.26, "HSE06": 0.25}}], "other_atoms_within_4_Å": {"columns": "the atom (and its neighbours), its distance from the defect in Å, C_Q in MHz in the perfect film in r²SCAN, the same here in r²SCAN, LAK and HSE06, and η here in r²SCAN", "rows": ["O 72 (In2Zn, was In3Zn) 2.09 3.46 4.63 4.21 4.91 0.25", "O 122 (In3) 2.10 3.05 4.76 4.32 5.08 0.48", "In 10 (5 O) 2.13 359 154 151 161 0.28", "Zn 64 (4 O) 2.49 -23.1 38.1 38.8 39.0 0.71", "In 26 (4 O, was 6 O) 2.56 -338 -280 -277 -299 0.19", "In 3 (5 O, was 6 O) 2.60 -258 -207 -205 -218 0.81", "O 147 (In2Zn2) 2.76 1.87 2.68 2.53 2.82 0.69", "O 115 (InZn2) 2.87 4.20 4.23 3.85 4.46 0.92", "O 88 (In2Zn) 2.89 3.95 5.80 5.46 6.03 0.44", "O 146 (In3Zn) 3.28 2.81 2.75 2.62 2.88 0.41", "O 80 (In4) 3.28 1.82 -2.45 -2.30 -2.58 0.33", "O 102 (In4) 3.48 1.41 1.90 1.80 2.01 0.48", "In 30 (6 O) 3.50 197 -210 -210 -222 0.21", "O 158 (InZn3) 3.77 2.73 5.41 5.15 5.56 0.28", "In 14 (5 O) 3.84 -411 -461 -457 -489 0.48", "O 119 (In2Zn, was In3Zn) 3.91 2.49 3.12 2.97 3.20 0.24"]}, "run_times": ["r²SCAN ground state, with core levels and field gradients, in VASP, 2 runs (161 to 162 atoms): 439 to 543 s each on 16 vCPUs (Intel Xeon).", "LAK ground state, with core levels and field gradients, in VASP (161 atoms): 662 s on 16 vCPUs (Intel Xeon).", "HSE06 ground state, with core levels and field gradients, in VASP (161 atoms): 3,111 s on 16 vCPUs (AMD EPYC)."]}